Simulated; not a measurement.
{"formula": "YAgGa6", "space_group": "P4/mmm", "property": "plasma frequency and Fermi velocity", "method": {"name": "r²SCAN", "program": "The DFT code and BoltzTraP2 26.3.1", "known_error": "In our tests on 28 metals, its plasma frequencies missed the measured ones by 13% in the median and were mostly too high, most of all in the magnets Fe and FeSn, at 1.7 and 2.6 times the measured."}, "notes": ["BoltzTraP2 interpolated the bands from 5775 irreducible k-points. The sums over the Fermi surface are at 300 K, without spin–orbit coupling. The plasma frequency is Drude's, unscreened. All electrons are taken to have one mean free path λ, which isn't calculated. Correlations that make electrons heavier are left out."], "structure": {"cell": {"a": 4.491, "c": 7.578}, "sites": [["Y", "1a", 0, 0, 0], ["Ag", "1b", 0, 0, 0.5], ["Ga", "2h", 0.5, 0.5, 0.157], ["Ga", "4i", 0, 0.5, 0.3212]], "relaxed_in": "r²SCAN", "starting_structure": "a calculated one from the Alexandria database"}, "values": {"plasma_frequency_eV": 4.4, "rms_fermi_velocity_1e5_m_per_s": 9.02, "resistivity_times_mean_free_path_1e-16_ohm_m2": 24.4, "lowest_plasma_frequency_eV": 3.53, "highest_plasma_frequency_eV": 4.78, "resistivity_times_mean_free_path_along_best_axis_1e-16_ohm_m2": 21.0, "resistivity_times_mean_free_path_along_worst_axis_1e-16_ohm_m2": 35.6}, "ground_state": {"method": "r²SCAN", "program": "dft", "energy_above_hull_meV_per_atom": 56, "magnetic_order": "none"}, "notes_on_the_results": {"notes": ["The plasma frequency is 4.78 eV in the ab plane and 3.53 along c, with a root mean square of 4.40. On their own k-mesh, these sums have 0.17 states per eV and atom at the Fermi level.", "The resistivity times λ is 21.0 × 10⁻¹⁶ Ω m² in the ab plane and 35.6 along c, with a harmonic mean of 24.4."]}, "run_times": {"this_property": ["r²SCAN single point with band energies, 2 runs (8 atoms, 294 k-points): 19 s (bands at 60 k-points) and 20 s (bands at 147 k-points) on 4 vCPUs (AMD EPYC).", "r²SCAN single point with band energies, 11 runs (8 atoms, 294 k-points): from 9 s (bands at 324 k-points) to 35 s (bands at 2,156 k-points) on 16 vCPUs (AMD EPYC), summing to 3.3 min.", "BoltzTraP2, band interpolation and Boltzmann transport, 5 runs (8 atoms): from 8 s (4 bands, 60 irreducible k-points) to 49 s (5 bands, 2,156 irreducible k-points) on 4 vCPUs (Intel Xeon), summing to 92 s.", "BoltzTraP2, band interpolation and Boltzmann transport (8 atoms, 5 bands, 5,775 irreducible k-points): 2.2 min on 32 vCPUs (Intel Xeon).", "Together these used 2.2 vCPU-hours."]}}